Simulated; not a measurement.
{"formula": "C8H4N2", "space_group": "Pmn2_1", "property": "band gap", "method": {"name": "HSE06, without phonons or spin–orbit coupling, but for the values that name the coupling", "program": "dft", "known_error": "In our tests on crystals of molecules or rare-gas atoms, HSE06's gap was 2 to 4.6 eV narrower than our G₀W₀'s and 3.8 narrower than one measured band gap, though 0.3 above one edge of absorption."}, "notes": ["HSE06's band edges were sought on its k-mesh, at points where the ground state's bands lie at or near their edges, and where its own levels pointed to a narrower gap. So a place that symmetry doesn't fix is usually taken from those bands, and is only rough.", "Coordinates of k are in the reciprocal axes of the conventional cell."], "values": {"band_gap_eV": 4.29, "gap_type": "indirect", "valence_top_at": "near k = (0, 0, 0.3)", "conduction_bottom_at": "zone-boundary point k = (0.5, 0.5, 0.5)", "least_direct_gap_eV": 4.41, "least_direct_gap_at": "near k = (0, 0, 0.4)", "band_gap_with_spin_orbit_eV": 4.29}, "structure": {"cell": {"a": 12.434, "b": 3.718, "c": 6.885}, "sites": [["C", "4b", 0.056, 0.0758, 0], ["C", "4b", 0.0568, 0.8054, 0.3176], ["C", "4b", 0.1126, 0.9406, 0.1578], ["C", "4b", 0.1141, 0.665, 0.4791], ["H", "4b", 0.0997, 0.1837, 0.8771], ["H", "4b", 0.1995, 0.9379, 0.1588], ["N", "4b", 0.1604, 0.5492, 0.6108]], "relaxed_in": "r²SCAN+rVV10", "starting_structure": "a measured one from the Crystallography Open Database"}, "ground_state": {"method": "r²SCAN+rVV10", "program": "dft", "energy_above_hull_meV_per_atom": 322, "band_gap_eV": 3.56, "magnetic_order": "none"}, "notes_on_the_results": {"notes": ["Spin–orbit coupling doesn't change the gap in r²SCAN on this structure, and so is taken not to change HSE06's.", "The remaining notes are on the crystal's structure and ground state.", "Its volume ends 7% smaller than in the measured structure from which it began. The calculation leaves out thermal and zero-point expansion."]}, "run_times": {"this_property": ["HSE06 single point with band energies (28 atoms, 20 k-points, bands at 9 k-points): 18 s on 16 vCPUs (AMD EPYC).", "r²SCAN single point (28 atoms, 30 k-points): 13 s on 4 vCPUs (AMD EPYC).", "r²SCAN single point (28 atoms, 150 k-points): 10 s on 16 vCPUs (AMD EPYC).", "r²SCAN single point with band energies, 2 runs (28 atoms, 30 k-points): 10 s (bands at 31 k-points) and 16 s (bands at 73 k-points) on 16 vCPUs (AMD EPYC).", "r²SCAN single point with band energies (28 atoms, 30 k-points, bands at 6 k-points): 16 s on 4 vCPUs (AMD EPYC).", "r²SCAN+SOC single point with band energies (28 atoms, 30 k-points, with a search for the band edges over many further k-points): 51 s on 16 vCPUs (AMD EPYC).", "Together these used 30 vCPU-minutes.", "Of these, the runs added for a study of the band edges with spin–orbit coupling (methods run: r²SCAN, r²SCAN+SOC) used 25 vCPU-minutes.", "A calculation may also rest on runs that weren't added for it."]}}